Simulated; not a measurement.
{"formula": "Cr5Ga", "space_group": "Cmmm", "property": "effective masses", "method": {"name": "r²SCAN without spin–orbit coupling or phonons, as the bare bands' conductivity masses, averaged over each edge's carriers at 300 K", "program": "The DFT code and BoltzTraP2 26.3.1", "known_error": "We have no test on magnets, whose masses depend strongly on the functional."}, "notes": ["A carrier's mass is the harmonic mean over directions.", "The distance to the next band is the least at one k-point, among the states within 0.1 eV of the edge.", "The moments are held in their order, which a real crystal may have lost at 300 K. Another order, even of nearly the same energy, can halve or double a heavy mass.", "The remaining notes are on the crystal's structure and ground state.", "r²SCAN puts the magnetic metals Cr, Fe and Co too low in energy beside many of their compounds, so one that has been made can seem unstable, most of all where that element is among its competing phases.", "r²SCAN can choose the wrong magnetic order, or give one to a crystal that really has none."], "caution": "Some of these results are doubtful; see the notes after them.", "values": {"electron_mass_mₑ": 0.97, "electron_masses_by_direction_mₑ": {"along b": 0.47, "along c": 1.9, "along a": 2.2}, "electron_density_of_states_mass_mₑ": 1.3, "effective_density_of_conduction_states_at_300_K_per_cm3": 3.6e+19, "distance_to_the_next_conduction_band_of_its_spin_eV": 0.26, "hole_mass_mₑ": 1.0, "hole_masses_by_direction_mₑ": {"along c": 0.62, "along a": 0.77, "along b": 12}, "hole_density_of_states_mass_mₑ": 2.1, "effective_density_of_valence_states_at_300_K_per_cm3": 7.9e+19, "distance_to_the_next_valence_band_of_its_spin_eV": 0.03}, "structure": {"cell": {"a": 4.211, "b": 8.909, "c": 4.22}, "sites": [["Cr", "2a", 0, 0, 0], ["Cr", "4i", 0, 0.3292, 0], ["Cr", "4j", 0, 0.1739, 0.5], ["Ga", "2c", 0.5, 0, 0.5]], "relaxed_in": "r²SCAN", "starting_structure": "a calculated one from the Alexandria database"}, "ground_state": {"method": "r²SCAN", "program": "dft", "energy_above_hull_meV_per_atom": 5, "magnetic_order": "antiferromagnetic"}, "notes_on_the_results": {"notes": ["HSE06 leaves no gap, so the real crystal may be a semimetal without these band edges.", "The magnetic cell is twice as large as the crystal's primitive cell. That folds the bands, so the next band can be the same one, brought from another wavevector.", "The remaining notes are on the crystal's structure and ground state.", "Calculated moments can open a gap as narrow as this crystal's in one that is really a metal, as r²SCAN's do in TaSe₂, though a real gap may also be wider."]}, "run_times": {"this_property": ["r²SCAN single point with band energies, 6 runs (12 atoms, 252 k-points, spin-polarised): from 12 s (bands at 72 k-points) to 33 s (bands at 320 k-points) on 16 vCPUs (AMD EPYC), summing to 2.2 min.", "BoltzTraP2, band interpolation and Boltzmann transport (12 atoms, 12 bands, 828 irreducible k-points): 41 s on 4 vCPUs (AMD EPYC).", "Together these used 38 vCPU-minutes."]}}